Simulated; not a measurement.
{"property": "binding energies and charge levels of a defect pair", "host": "zinc-blende InP", "formula": "InP", "space_group": "F-43m", "defect": "N on a site of P next to P on a site of In", "symbol": "N_P–P_In", "method": "The defects' values and the gaps are calculated by DFT, and not measured. The main ones are the hybrid HSE06's, with r²SCAN's beside them where those were obtained. The program is the DFT code, a plane-wave PAW code, at 420 eV, with one mean-value k-point in each supercell. In every functional the cell is held at r²SCAN's lattice, and the host's sites and the distances between them are r²SCAN's. At each charge r²SCAN relaxed many starts in the small cell (sites, bonds made or broken, spins and random moves), and the best of those in the main cell. HSE06 then relaxed the best few at the charges that might be stable, with further starts where a carrier might settle on one atom. In the main cell the lowest states' energies add r²SCAN's change from that k-point to a 2×2×2 mesh. Charged cells have Kumagai and Oba's correction (Phys. Rev. B 89, 195205), by our own code, with the static permittivity. Band edges are the perfect crystal's in the same functional, a hybrid's from a coarse mesh plus r²SCAN's change to a fine one, and they aren't shifted to the measured gap. As a check of the size, r²SCAN's lowest structures were relaxed again in the large cell. There is no spin–orbit coupling, dispersion term or vibrational energy. Each run's spin is collinear and fixed. Open shells with no net spin were tried only on dangling bonds in a covalent crystal, or where some moments had turned over by themselves. Holes on separate anions were mostly tried only with parallel spins, so their net spin is undecided.", "known_error": "Against 60 measured levels of pairs, most of them in Si and none a deep one in an oxide, this method's HSE06 missed by 0.09 eV on average and by at most 0.42, so close levels or spins may be in the wrong order, and 14 of the 60 came out metastable or at or beyond a band's edge. Against 18 measured binding energies HSE06 missed by 0.21 eV on average and by at most 0.74, nearly always binding too strongly. Other functionals' values weren't checked against measurements. Levels in wide-gap oxides and nitrides are probably less sure, since they move with the share of exact exchange. The large cell moved about 95% of r²SCAN's levels and bindings by 0.09 eV or less, though it tends to move a layered host's further. Searching 61 defects again, with three times the random moves, found a lower state in HSE06 for 5 of them, by 0.2 to 0.5 eV, and at 7 of 183 stable charges.", "definitions": "The two parts are nearest neighbours of their kinds of site, and an interstitial lies beside its partner or on an atom beside it. A binding energy is the separate parts' energy less the pair's, so it's positive where they attract. At a fixed charge the parts share it in the cheapest way that their counted states allow, which may leave a hole (h⁺) or an electron (e⁻) to the crystal. At a given Fermi level each has its own stable charge, and electrons come and go at that level. A neutral defect is the lowest of its neutral state and its charged ones with their carriers given to the crystal, at the band's edge or self-trapped. Each charge has the lowest sites, shape and spin that were found for it, so a level may join states on unlike sites. Levels are thermodynamic. Stable charges, structures and unlabelled values are HSE06's. A level at or just beyond an edge is of a localised state, and may lie inside the real gap, above all where HSE06's is too narrow. Another functional's values are for the same charges, from its own valence band, and may lie outside its own gap. They're left out where no such state was obtained in it, or its lowest isn't counted. A state isn't counted if a carrier has over 30% of its weight spread on the far half of the atoms, so shallow, hydrogen-like levels are missing, and such a donor or acceptor shows as charged across the gap. Nor is one in which the host breaks down at an extreme charge, by joining its anions with more holes than the parts bring or by further atoms leaving their sites, though most that have a milder charge's shape do count, as do most pairs with v_O at +2. Such states weren't searched in full. A state's energy is its cell's less the perfect cell's, with its electrons exchanged at the valence band's top and no reservoir for its atoms. Its nearest atoms are in Å from its middle. An atom's moment is the spin in its share of the cell, which can be a neighbour's dangling bond's. A small v is a vacancy.", "notes_with_values_in_HSE06_unless_they_name_another_method": [], "band_gap_eV": {"HSE06": 1.35, "r2SCAN": 1.03}, "binding_energies": {"at_fixed_charge": [{"reaction": "N_P(0) + P_In(+2) → N_P–P_In(+2)", "binding_eV": {"HSE06": -0.05, "r2SCAN": -0.12, "r2SCAN_in_the_large_cell": -0.13}}, {"reaction": "N_P(0) + P_In(0) → N_P–P_In(0)", "binding_eV": {"HSE06": 0.76, "r2SCAN": 0.64, "r2SCAN_in_the_large_cell": 0.64}}], "by_fermi_level_in_HSE06": [{"fermi_level": "the valence band's top", "reaction": "N_P(0) + P_In(+2) → N_P–P_In(+2)", "binding_eV": {"HSE06": -0.05}}, {"fermi_level": "mid-gap", "reaction": "N_P(0) + P_In(+2) + 2 e⁻ → N_P–P_In(0)", "binding_eV": {"HSE06": 0.04}}, {"fermi_level": "the conduction band's bottom", "reaction": "N_P(0) + P_In(0) → N_P–P_In(0)", "binding_eV": {"HSE06": 0.76}}], "between_neutral_defects_in_HSE06": {"binding_eV": {"HSE06": 0.76}, "with_their_carriers_in_the_crystal": []}, "further_apart_in_r2SCAN": {"charge": 2, "about": "Some pairings beyond nearest neighbours, on the nearest pair's kinds of site, each relaxed once at its spin, with no search. A negative energy means that it's bound more strongly.", "pairings": [{"sites_apart_Å": 4.9, "energy_above_the_nearest_pair_eV": {"r2SCAN": -0.25}}]}}, "stable_charges_in_HSE06": [2, 0], "charge_transition_levels": [{"transition": "(+2/0)", "above_valence_band_eV": {"HSE06": 0.63, "r2SCAN": 0.39, "r2SCAN_in_the_large_cell": 0.39}, "below_conduction_band_in_HSE06_eV": 0.72}], "levels_of_metastable_charges_between": [{"transition": "(+2/+1)", "above_valence_band_eV": {"HSE06": 0.79, "r2SCAN": 0.52}, "below_conduction_band_in_HSE06_eV": 0.56}, {"transition": "(+1/0)", "above_valence_band_eV": {"HSE06": 0.47, "r2SCAN": 0.26}, "below_conduction_band_in_HSE06_eV": 0.88}], "parts_alone": {"N_P": {"stable_charges_in_HSE06": [0], "charge_transition_levels": []}, "P_In": {"stable_charges_in_HSE06": [2, 1, 0], "charge_transition_levels": [{"transition": "(+2/+1)", "above_valence_band_eV": {"HSE06": 0.99, "r2SCAN": 0.7, "r2SCAN_in_the_large_cell": 0.7}, "below_conduction_band_in_HSE06_eV": 0.36}, {"transition": "(+1/0)", "above_valence_band_eV": {"HSE06": 1.08, "r2SCAN": 0.84, "r2SCAN_in_the_large_cell": 0.84}, "below_conduction_band_in_HSE06_eV": 0.27}]}}, "states": [{"method": "HSE06, with r²SCAN's change to the finer mesh in its energy", "charge": 4, "stable_for_fermi_levels_eV": null, "net_spin_μB": 0, "structure": "One N lies between the sites, with 2 P at 1.51 to 1.64 Å. One P lies 0.76 Å from a 4-fold site of In, with 1 N at 1.51 Å and 2 P at 2.16 to 2.17 Å. A 4-fold site of P is empty, 3.36 Å from the N and 3.21 Å from the P. Those two atoms are 1.51 Å apart.", "energy_eV": {"HSE06": 5221.251}, "of_which_Kumagai_Oba_correction_eV": 1.165}, {"method": "HSE06, with r²SCAN's change to the finer mesh in its energy", "charge": 3, "stable_for_fermi_levels_eV": null, "net_spin_μB": 1, "structure": "One N lies between the sites, with 2 P at 1.56 to 1.63 Å. One P lies 0.44 Å from a 4-fold site of In, with 1 N at 1.56 Å and 2 P at 2.26 to 2.28 Å. A 4-fold site of P is empty, 3.04 Å from the N and 2.60 Å from the P. Those two atoms are 1.56 Å apart. Its largest moments, in μB, are 0.30 on N, 0.21 on P and 0.11 on P.", "energy_eV": {"HSE06": 5220.892}, "of_which_Kumagai_Oba_correction_eV": 0.607}, {"method": "HSE06, with r²SCAN's change to the finer mesh in its energy", "charge": 2, "stable_for_fermi_levels_eV": [0.0, 0.63], "net_spin_μB": 0, "structure": "One N lies 0.70 Å from a 4-fold site of P, with 1 P at 1.62 Å and 2 In at 2.39 to 2.40 Å. One P lies 0.35 Å from a 4-fold site of In, with 1 N at 1.62 Å and 3 P at 2.28 to 2.33 Å. Those two atoms are 1.62 Å apart.", "energy_eV": {"HSE06": 5220.479}, "of_which_Kumagai_Oba_correction_eV": 0.231, "nearest_atoms": ["N -0.53 0.44 -0.44", "P 0.53 -0.44 0.44", "P -0.51 -1.88 1.88", "P 2.01 -1.79 -0.74", "P 2.01 0.74 1.79", "In -1.91 2.13 0.54", "In -1.91 -0.54 -2.13", "In 1.07 2.66 -2.66"], "next_state_found": {"method": "HSE06, with r²SCAN's change to the finer mesh in its energy", "higher_by_eV": {"HSE06": 0.08}, "net_spin_μB": 0, "structure": "One N lies 0.54 Å from a 4-fold site of P, with 1 P at 1.66 Å. One P lies 0.36 Å from a 4-fold site of In, with 1 N at 1.66 Å and 3 P at 2.31 Å. Those two atoms are 1.66 Å apart."}}, {"method": "HSE06, with r²SCAN's change to the finer mesh in its energy", "charge": 1, "stable_for_fermi_levels_eV": null, "net_spin_μB": 1, "structure": "One P lies on a 4-fold site of In, with 3 P at 2.26 Å. One N lies 0.62 Å from a 4-fold site of P, with 3 In at 2.20 Å. Those two atoms are 3.24 Å apart. Its largest moments, in μB, are 0.86 on N.", "energy_eV": {"HSE06": 5221.269}, "of_which_Kumagai_Oba_correction_eV": 0.035}, {"method": "HSE06, with r²SCAN's change to the finer mesh in its energy", "charge": 0, "stable_for_fermi_levels_eV": [0.63, 1.35], "net_spin_μB": 0, "structure": "One P lies on a 4-fold site of In, with 3 P at 2.27 Å. One N lies 0.58 Å from a 4-fold site of P, with 3 In at 2.09 Å. Those two atoms are 3.24 Å apart.", "energy_eV": {"HSE06": 5221.742}, "of_which_Kumagai_Oba_correction_eV": 0, "nearest_atoms": ["P 0.94 0.93 -0.93", "N -0.94 -0.93 0.93", "In -1.97 -1.97 -0.56", "In -1.97 0.56 1.97", "In 0.56 -1.97 1.97", "P 2.27 2.27 0.31", "P 2.27 -0.31 -2.27", "P -0.31 2.27 -2.27"], "next_state_found": {"method": "HSE06, with r²SCAN's change to the finer mesh in its energy", "higher_by_eV": {"HSE06": 0.17}, "net_spin_μB": 0, "structure": "One P lies 0.57 Å from a 4-fold site of In, with 1 N at 1.59 Å and 2 P at 2.31 to 2.32 Å. One N lies between the sites, with 2 P at 1.59 to 1.66 Å. A 4-fold site of P is empty, 2.34 Å from the P and 2.52 Å from the N. Those two atoms are 1.59 Å apart. Of the host's other atoms, these have drawn together: In–In from 4.18 to 3.12 Å."}}, {"method": "HSE06, with r²SCAN's change to the finer mesh in its energy", "charge": -1, "stable_for_fermi_levels_eV": null, "net_spin_μB": 1, "structure": "One P lies 0.57 Å from a 4-fold site of In, with 1 N at 1.58 Å and 2 P at 2.32 Å. One N lies between the sites, with 2 P at 1.58 to 1.66 Å. A 4-fold site of P is empty, 2.36 Å from the P and 2.51 Å from the N. Those two atoms are 1.58 Å apart. Of the host's other atoms, these have drawn together: In–In from 4.18 to 3.25 Å and In–In from 4.18 to 3.18 Å. Its largest moments, in μB, are 0.23 on In and 0.18 on In.", "energy_eV": {"HSE06": 5223.413}, "of_which_Kumagai_Oba_correction_eV": 0.136}, {"method": "HSE06, with r²SCAN's change to the finer mesh in its energy", "charge": -2, "stable_for_fermi_levels_eV": null, "net_spin_μB": 0, "structure": "One N lies between the sites, with 2 P at 1.61 Å. A 4-fold site of In is empty, 1.29 Å from the N.", "energy_eV": {"HSE06": 5224.954}, "of_which_Kumagai_Oba_correction_eV": 0.451}], "search": {"charges_tried": [-2, -1, 0, 1, 2, 3, 4], "r2SCAN_relaxations_in_the_small_cell": 349, "r2SCAN_relaxations_in_the_main_cell": 52, "HSE06_relaxations": 27}, "host_crystal": {"lattice": "relaxed in r²SCAN", "primitive_cell_Å": ["2.9536 -2.9536 0.0000", "-2.9536 0.0000 -2.9536", "2.9536 2.9536 0.0000"], "atoms_Å": ["In 0.0000 0.0000 0.0000", "P 1.4768 -1.4768 -1.4768"], "static_permittivity_in_r2SCAN_xx_yy_zz": [12.7, 12.7, 12.7], "supercells": {"small": {"atoms": 64, "nearest_image_Å": 11.8}, "main": {"atoms": 216, "nearest_image_Å": 17.7, "matrix": [[-3, -6, -3], [-3, 0, 3], [-3, 0, -3]], "k_point": [0.23, -0.23, -0.25]}, "large": {"atoms": 512, "nearest_image_Å": 23.6}}}, "run_times": ["search of many r²SCAN relaxations, four at a time, in the small cell, 10 runs (64 atoms): 1,013 to 1,875 s each on 16 vCPUs (AMD EPYC).", "r²SCAN relaxation, in the main cell, 54 runs: 4 to 15 s each on one H100.", "HSE06 band edges, in the primitive cell (2 atoms): 10 s on 32 vCPUs (AMD EPYC).", "r²SCAN band edges, in the primitive cell, 2 runs (2 atoms): 5 to 24 s each on 32 vCPUs (AMD EPYC).", "HSE06 relaxation, in the main cell, 28 runs: 12 to 53 s each on one H100.", "r²SCAN single point, in the main cell on 2×2×2 k-points, 34 runs: 8 to 16 s each on one H100.", "r²SCAN single point, in the main cell, 16 runs: 4 to 6 s each on one H100.", "r²SCAN relaxation, in the large cell, 3 runs: 12 to 20 s each on one H100."]}